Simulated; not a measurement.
{"formula": "Sc3RhIr2", "space_group": "P-3m1", "property": "Bader charges", "method": {"name": "r²SCAN, with Bader's analysis of the density", "program": "our DFT code", "known_error": "In our tests on over 100 crystals, our DFT code's and VASP's mean charges of an element differed by 0.01 e in the median, and by about 0.3 e at most, in perchlorates, where our DFT code's match a calculation with all the electrons."}, "notes": ["Sites are numbered by element in the order of the structure's list, and are given only where an element's atoms differ by 0.05 e or more.", "A Bader charge is not an oxidation state: in a salt it's usually smaller, and in an alloy it also counts how the atoms share the space.", "Our own script averages the atoms' charges, and gives any maximum of the density on a bond between two like atoms of a non-metal or metalloid to those atoms.", "Electrons between the atoms, as in an electride, count as an atom's unless the density has a maximum there.", "The values leave out spin–orbit coupling."], "values": {"mean_charges_e": {"Sc": 1.62, "Rh": -1.27, "Ir": -1.79}, "charges_of_unlike_sites_e": {"Ir1": -1.65, "Ir2": -1.93, "Ir3": -1.79}, "mean_basin_volumes_Å3": {"Sc": 9.6, "Rh": 21.4, "Ir": 24.6}}, "structure": {"cell": {"a": 4.544, "c": 11.115}, "sites": [["Sc", "2c", 0, 0, 0.2499], ["Sc", "2d", "1/3", "2/3", 0.0833], ["Sc", "2d", "1/3", "2/3", 0.5833], ["Rh", "2d", "1/3", "2/3", 0.3332], ["Ir", "1a", 0, 0, 0], ["Ir", "1b", 0, 0, 0.5], ["Ir", "2d", "1/3", "2/3", 0.8329]], "relaxed_in": "r²SCAN", "starting_structure": "a calculated one from the Alexandria database"}, "ground_state": {"method": "r²SCAN", "program": "our DFT code", "energy_above_hull_meV_per_atom": 1, "magnetic_order": "none"}, "run_times": {"this_property": ["Our DFT code, r²SCAN single point with Bader charges (12 atoms, 605 k-points): 31 s on 4 vCPUs (AMD EPYC)."]}}